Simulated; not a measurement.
{"formula": "Ba3Bi2", "space_group": "P-3m1", "property": "relaxed structure and formation energy", "method": {"name": "r²SCAN+rVV10", "program": "our DFT code"}, "notes": ["The values with spin–orbit coupling rest on a further run, with no atom moved. All the others leave it out. In our tests on six compounds, our DFT code and VASP differed by 0.01 eV per atom on average in the coupling's effect on the formation energy.", "The hull is built from a list of measured and predicted phases of these elements, in the same method. Most of those were relaxed by a learned potential and then loosely by DFT, which in a few left the potential's cell as it was.", "Without spin–orbit coupling, which lowers free atoms of Tl, Pb, Bi and Po, the cohesive energy is too high.", "A label such as Ba1 counts that element's sites, in the structure's order.", "The formation energy is relative to bcc Ba and rhombohedral Bi.", "Its two gaps alone don't show whether spin–orbit coupling has inverted the bands.", "Without spin–orbit coupling, the gap in r²SCAN+rVV10 of a compound of Pb, Bi or Po can be far wider than the real one, as it is in PbTe and Bi₂Te₃.", "With spin–orbit coupling a gap in r²SCAN+rVV10 is usually too narrow, unless the bands are inverted, so it needn't be nearer the real one than the gap without."], "caution": "Some of these results are doubtful; see the notes after them.", "structure": {"cell": {"a": 5.972, "c": 7.439}, "sites": [["Ba", "1a", 0, 0, 0], ["Ba", "2d", "1/3", "2/3", 0.304], ["Bi", "2d", "1/3", "2/3", 0.7883]], "relaxed_in": "r²SCAN+rVV10", "before_relaxation": {"source": "a calculated one from the Alexandria database", "space_group": "C2/m", "cell": {"a": 20.427, "b": 5.625, "c": 13.28, "beta": 96.29}, "sites": [["Ba", "2a", 0, 0, 0], ["Ba", "4i", 0.0219, 0, 0.6591], ["Ba", "4i", 0.2989, 0, 0.3675], ["Ba", "4i", 0.3273, 0, 0.0232], ["Ba", "4i", 0.3656, 0, 0.7043], ["Bi", "4i", 0.1439, 0, 0.4859], ["Bi", "4i", 0.1768, 0, 0.1405], ["Bi", "4i", 0.4674, 0, 0.1868]]}}, "values": {"formation_energy_eV_per_atom": -1.155, "energy_above_hull_meV_per_atom": 21, "cohesive_energy_eV_per_atom": 3.51, "band_gap_eV": 0.39, "gap_is_direct": false, "least_direct_gap_eV": 0.75, "density_g_per_cm3": 6.0, "volume_Å3_per_atom": 45.95, "magnetic_order": "none", "formation_energy_with_spin_orbit_eV_per_atom": -1.141, "band_gap_with_spin_orbit_eV": 0.23, "least_direct_gap_with_spin_orbit_eV": 0.52, "dimensions_of_bonding": 3, "is_polar": false, "nearest_neighbours_Å": {"Ba–Bi": 3.52}, "neighbours": {"Ba1": "6 Bi at 3.79 Å and 6 Ba at 4.12 Å", "Ba2": "5 Bi (3 at 3.52, 1 at 3.60 and 1 at 3.84 Å) and 6 Ba (3 at 4.12 and 3 at 4.52 Å)", "Bi": "8 Ba at 3.52 to 3.84 Å [cube]"}, "lowest_mixture_of_other_formulas": [{"formula": "Ba5Bi3", "space_group": "P6_3/mcm", "share_of_atoms": 0.533, "formation_energy_eV_per_atom": -1.155, "structure_is_from": "the Materials Project"}, {"formula": "Ba4Bi3", "space_group": "Pbam", "share_of_atoms": 0.467, "formation_energy_eV_per_atom": -1.189, "structure_is_by_analogy": true}], "energy_above_that_mixture_meV_per_atom": 15}, "notes_on_the_results": {"notes": ["DFT reaches this structure both by itself and after a learned potential has taken the relaxation's first steps. No distortion of lower symmetry was looked for, except any that an order of spins or orbitals brings, so the crystal may be unstable against one.", "With a gap as narrow as this crystal's, r²SCAN+rVV10 can put the wrong valley lowest, as it does in Ge.", "The crystal's relaxation began in space group C2/m with 15 atoms in the primitive cell, and ended within 0.03 Å of the higher symmetry of space group P-3m1.", "The crystal lies 21 meV per atom above another structure of this formula, one built by analogy with a form of Ba₃P₂, in space group I-42d. That structure has a formation energy of −1.177 eV per atom and 45.2 Å³ per atom, and is listed with 40 atoms in its primitive cell. On its own mesh of k-points, that structure's gap is 0.1 eV in r²SCAN+rVV10 (a full calculation, which looks between those k-points, may find it up to 1 eV narrower, or closed).", "The Ba₄Bi₃ in the mixture lies 22 meV per atom below a measured form, which is in space group I-43d (COD 4344123).", "The relaxed crystal is itself among the listed phases, one built by analogy with a form of Mg₃Bi₂.", "No moments survive from a start with parallel spins.", "The band gap is indirect, from Γ to K. The least direct gap lies at K."], "on_the_method": {"known_error": "On compounds with a large volume per atom in our tests, it missed measured formation enthalpies by 0.06 eV per atom and volumes by 1.7% on average. Its competing phases and elements may have used any of our builds. Put on one zero, their energies agreed within 0.13 meV per atom in nine of ten, but about one magnetic run in fifty ended in another state."}}, "run_times": {"relaxation_and_ground_state": ["The learned potential PET-MAD, first guess at the structure, which DFT may not use (15 atoms): 12 s on 4 vCPUs (AMD EPYC).", "Our DFT code, r²SCAN+rVV10 single point, 3 runs: from 9 s (5 atoms, 48 k-points, spin-polarised) to 25 s (15 atoms, 12 k-points, spin-polarised) on 4 vCPUs (AMD EPYC), summing to 47 s.", "Our DFT code, r²SCAN+rVV10 single point (15 atoms, 15 k-points, spin-polarised): 8 s on 16 vCPUs (AMD EPYC).", "Our DFT code, r²SCAN+rVV10 relaxation, 5 runs: from 6 s (5 atoms, 240 k-points, 2 steps) to 16 s (15 atoms, 30 k-points, 6 steps) on 16 vCPUs (AMD EPYC), summing to 56 s.", "Our DFT code, r²SCAN+rVV10 relaxation (5 atoms, 100 k-points, 2 steps): 16 s on 4 vCPUs (AMD EPYC).", "Our DFT code, r²SCAN+rVV10 single point with band energies, 2 runs (5 atoms, 135 k-points): 13 s (bands at 75 k-points) and 15 s (bands at 6 k-points) on 4 vCPUs (AMD EPYC).", "Our DFT code, r²SCAN+rVV10+SOC single point with band energies, 2 runs (5 atoms, 72 k-points): 5 s (bands at 9 k-points) and 7 s (with a search for the band edges over many further k-points) on 16 vCPUs (AMD EPYC).", "Together these used 27 vCPU-minutes."]}}